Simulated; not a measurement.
{"formula": "KTlBr4", "space_group": "Pnna", "property": "surface energy and band edges", "of": {"face": "(1 0 1)", "termination": "Br, with Tl at 2.56 Å, Br at 2.73 Å, Br at 3.26 Å, Br at 4.09 Å and K at 4.79 Å beneath it as cut"}, "method": {"name": "r²SCAN+rVV10 on a slab, with HSE06 for the band edges that are marked so", "program": "dft", "known_error": "In our tests on ten faces, ionisation energies were on average 0.4 eV off in HSE06 and 0.8 in r²SCAN, and up to 1.1 and 1.7 too low (MgO), and seven faces' affinities 0.3 and 0.4 eV off on average, and up to 0.9 and 1.2; the surface energy is untested."}, "notes": ["The band edges are the crystal's own, and leave out the face's states in the gap.", "The cut isn't flat, but goes round some atoms.", "The cut breaks 9.0 K–Br (3.33 to 3.39 Å) bonds per nm², for the two new faces together.", "The slab is bare and stoichiometric. A learned potential (PET-OMat) chose its cut and starting positions, from which r²SCAN+rVV10 relaxed it, with its middle held. A reconstruction may have been missed.", "The remaining notes are on the crystal's structure and ground state.", "The gap of a halide in r²SCAN+rVV10 is typically 25 to 35% too narrow, by our tests.", "With spin–orbit coupling a gap in r²SCAN+rVV10 is usually too narrow, so it needn't be nearer the real one than the gap without."], "values": {"surface_energy_J_per_m2": 0.25, "ionisation_energy_eV": 8.11, "electron_affinity_eV": 6.03, "ionisation_energy_hse06_eV": 8.57, "electron_affinity_hse06_eV": 5.77, "gap_at_face_eV": 1.74, "filled_surface_states_above_valence_top_eV": 0.34, "tensile_surface_stress_averaged_over_directions_N_per_m": 0.1, "outer_atoms_move_out_from_slab_middle_A": {"Br": -0.16}}, "structure": {"cell": {"a": 7.927, "b": 10.193, "c": 10.382}, "sites": [["K", "4d", 0.1779, 0.25, 0.25], ["Tl", "4c", 0.25, 0, 0.676], ["Br", "8e", 0.0088, 0.5462, 0.3232], ["Br", "8e", 0.1421, 0.6968, 0.959]], "relaxed_in": "r²SCAN+rVV10", "starting_structure": "a calculated one from the Materials Project", "slab": {"atoms": 72, "thickness_A": 18.9, "surface_cell": {"a": 10.19, "b": 13.06, "gamma": 90.0}}}, "ground_state": {"method": "r²SCAN+rVV10", "program": "dft", "energy_above_hull_meV_per_atom": 0, "magnetic_order": "none"}, "notes_on_the_results": {"notes": ["The values leave out spin–orbit coupling, which takes the crystal's gap from 2.08 to 1.96 eV, and can move both band edges.", "Another cut of this face gives 0.18 J/m²."]}, "run_times": {"this_property": ["The learned potential PET-OMat, first guess at the structure, which DFT may not use (24 atoms): 12 s on 4 vCPUs (AMD EPYC).", "The learned potential PET-OMat, screening and relaxations of candidate slabs, 3 runs (at most 128 atoms): from 1.8 min (1 face) to 11 min (14 faces) on 16 vCPUs (AMD EPYC), summing to 15 min.", "r²SCAN+rVV10 relaxation in a fixed cell, 8 runs (cell with vacuum): from 20 s (24 atoms, 6 k-points, 6 steps) to 1.9 min (72 atoms, 4 k-points, 9 steps) on 16 vCPUs (AMD EPYC), summing to 6.9 min.", "r²SCAN+rVV10 single point, 10 runs (cell with vacuum): from 11 s (24 atoms, 6 k-points) to 47 s (72 atoms, 4 k-points) on 16 vCPUs (AMD EPYC), summing to 3.9 min.", "r²SCAN+rVV10 single point, 5 runs (24 atoms): from 15 s (18 k-points) to 30 s (4 k-points, cell with vacuum) on 4 vCPUs (AMD EPYC), summing to 1.8 min.", "r²SCAN+rVV10 single point with band energies, 5 runs: from 9 s (24 atoms, 3×3×3 k-mesh, bands at 1 k-point) to 85 s (72 atoms, 4 k-points, bands at 12 k-points, cell with vacuum) on 16 vCPUs (AMD EPYC), summing to 4.3 min.", "r²SCAN+rVV10 single point with band energies (24 atoms, 12 k-points, bands at 1 k-point): 19 s on 4 vCPUs (AMD EPYC).", "HSE06 single point with band energies (24 atoms, 12 k-points, bands at 2 k-points): 26 s on 32 vCPUs (AMD EPYC).", "HSE06 single point, 4 runs (cell with vacuum): from 38 s (24 atoms, 4 k-points) to 79 s (48 atoms, 2 k-points) on 16 vCPUs (AMD EPYC), summing to 3.7 min.", "Together these used 9.4 vCPU-hours.", "These runs were for 4 cuts of its faces together."]}}